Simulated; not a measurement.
{"formula": "Gd2Fe17N3", "space_group": "R-3m", "property": "plasma frequency and Fermi velocity", "method": {"name": "r²SCAN", "program": "The DFT code and BoltzTraP2 26.3.1", "known_error": "In our tests on 28 metals, its plasma frequencies missed the measured ones by 13% in the median and were mostly too high, most of all in the magnets Fe and FeSn, at 1.7 and 2.6 times the measured."}, "notes": ["BoltzTraP2 interpolated the bands from 663 irreducible k-points. The sums over the Fermi surface are at 300 K, without spin–orbit coupling. The plasma frequency is Drude's, unscreened. All electrons are taken to have one mean free path λ, which isn't calculated. Correlations that make electrons heavier are left out.", "These are the figures of the magnetic order that is given, and can change much with that order.", "The remaining notes are on the crystal's structure and ground state.", "r²SCAN can give a metal moments that are too large, or that the real one lacks, and can choose the wrong order.", "r²SCAN puts the magnetic metals Cr, Fe and Co too low in energy beside many of their compounds, so this crystal's energy above the hull may be too high."], "values": {"plasma_frequency_eV": 1.95, "rms_fermi_velocity_1e5_m_per_s": 2.14, "resistivity_times_mean_free_path_1e-16_ohm_m2": 31.1, "lowest_plasma_frequency_eV": 1.89, "highest_plasma_frequency_eV": 2.08, "resistivity_times_mean_free_path_along_best_axis_1e-16_ohm_m2": 28.9, "resistivity_times_mean_free_path_along_worst_axis_1e-16_ohm_m2": 32.4, "spin_polarisation_of_current_percent": 32}, "structure": {"cell": {"a": 8.72, "c": 12.59}, "sites": [["Gd", "6c", 0, 0, 0.3416], ["Fe", "6c", 0, 0, 0.0956], ["Fe", "9d", 0.5, 0, 0.5], ["Fe", "18f", 0.2827, 0, 0], ["Fe", "18h", 0.1621, 0.8379, 0.1799], ["N", "9e", 0.5, 0, 0]], "relaxed_in": "r²SCAN", "starting_structure": "a calculated one from the Open Quantum Materials Database"}, "ground_state": {"method": "r²SCAN", "program": "dft", "energy_above_hull_meV_per_atom": 92, "magnetic_order": "ferrimagnetic"}, "notes_on_the_results": {"notes": ["The plasma frequency is 1.89 eV in the ab plane and 2.08 along c, with a root mean square of 1.95.", "The resistivity times λ is 32.4 × 10⁻¹⁶ Ω m² in the ab plane and 28.9 along c, with a harmonic mean of 31.1.", "The mean plasma frequency is 1.59 eV for the majority spin and 1.14 eV for the minority spin, which add in squares. In these sums the two spins have 0.22 and 0.19 states per eV and atom, with root-mean-square velocities of 2.37 and 1.83 × 10⁵ m/s. With one relaxation time, the current's spin polarisation is 32%, in favour of the majority spin."]}, "run_times": {"this_property": ["r²SCAN single point with band energies, 13 runs (22 atoms, 400 k-points, spin-polarised): from 48 s (bands at 44 k-points) to 99 s (bands at 160 k-points) on 16 vCPUs (AMD EPYC), summing to 18 min.", "BoltzTraP2, band interpolation and Boltzmann transport, 4 runs (22 atoms, 18 bands): from 6 s (44 irreducible k-points) to 15 s (663 irreducible k-points) on 4 vCPUs (AMD EPYC), summing to 36 s.", "Together these used 4.8 vCPU-hours."]}}